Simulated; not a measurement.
{"series": "Defects on In's site in InAs, at a charge of 0, as scatterers of heat", "what_changes": "the guest", "about": "These values are gathered from the members' own records, and the series may have further members that aren't given here. A pair of members is compared in the methods that have both. The methods disagree on it if two put it in opposite orders, each by more than any stated margin, and it's otherwise too close to tell if one is within that margin. Signs are counted likewise. A percentage is null where the mean size is within the margin. Agreement between methods doesn't show that they're right.", "quantities": [{"quantity": "the thermal resistivity that 1e20 defects per cm³ add at 300 K, in m K/kW", "methods_and_checks": ["Each value is from VASP's force constants in that method, our T-matrix for one defect, and phono3py's Boltzmann equation, with our own sum over the three lowest branches. HSE06 and PBEsol take part of their force constants from r²SCAN, so the three aren't independent. Scattering by free carriers is left out, and for dopants that give them the measured added resistivity is typically four times r²SCAN's. For other impurities r²SCAN's is typically off by a factor of 1.6, either way. Both missed our pass mark of 1.5. Defects nearly always lower the conductivity, so the tally of signs says little here."], "members": [{"member": "B", "r²SCAN": 22.2, "HSE06": 19.7, "PBEsol": 24.8}, {"member": "Al", "r²SCAN": 11.9, "HSE06": 10.2, "PBEsol": 13.0}, {"member": "Sc", "r²SCAN": 21.3, "HSE06": 19.9, "PBEsol": 30.3}, {"member": "V", "r²SCAN": 12.3, "HSE06": 11.4, "PBEsol": 17.6}, {"member": "Fe", "r²SCAN": 10.5, "HSE06": 10.3, "PBEsol": 15.3}, {"member": "Ni", "r²SCAN": 15.6, "PBEsol": 22.6}, {"member": "Ga", "r²SCAN": 7.96, "HSE06": 6.49, "PBEsol": 9.45}, {"member": "Y", "r²SCAN": 28.3, "HSE06": 26.4, "PBEsol": 36.4}, {"member": "La", "r²SCAN": 51.2, "HSE06": 45.3, "PBEsol": 60.8}, {"member": "Gd", "r²SCAN": 34.3, "HSE06": 32.2, "PBEsol": 42.2}, {"member": "Er", "r²SCAN": 28.1, "HSE06": 27.5, "PBEsol": 36.4}, {"member": "Au", "r²SCAN": 58.9, "HSE06": 63.2, "PBEsol": 51.1}], "agreement": {"all methods": {"on_each_member's_sign": {"agree": 12, "disagree": 0}, "on_each_pair's_order": {"agree": 62, "disagree": 4}}, "PBEsol against r²SCAN": {"on_each_member's_sign": {"agree": 12, "disagree": 0}, "on_each_pair's_order": {"agree": 62, "disagree": 3, "too_close_to_tell": 1}, "mean_difference": 4.78, "mean_absolute_difference_as_percent_of_the_mean_size": 24.1, "mean_absolute_difference_in_changes_between_members_as_percent_of_their_mean_size": 29.0}, "HSE06 against r²SCAN": {"on_each_member's_sign": {"agree": 11, "disagree": 0}, "on_each_pair's_order": {"agree": 52, "disagree": 3}, "mean_difference": -1.31, "mean_absolute_difference_as_percent_of_the_mean_size": 8.0, "mean_absolute_difference_in_changes_between_members_as_percent_of_their_mean_size": 12.8}}}, {"quantity": "the fall in the conductivity, as a mean over directions, at 300 K with 1e20 defects per cm³, in per cent", "methods_and_checks": ["Each value is from VASP's force constants in that method, our T-matrix for one defect, and phono3py's Boltzmann equation, with our own sum over the three lowest branches. HSE06 and PBEsol take part of their force constants from r²SCAN, so the three aren't independent. Scattering by free carriers is left out, and for dopants that give them the measured added resistivity is typically four times r²SCAN's. For other impurities r²SCAN's is typically off by a factor of 1.6, either way. Both missed our pass mark of 1.5. Defects nearly always lower the conductivity, so the tally of signs says little here."], "members": [{"member": "B", "r²SCAN": 35.9, "HSE06": 35.9, "PBEsol": 34.9}, {"member": "Al", "r²SCAN": 23.2, "HSE06": 22.5, "PBEsol": 21.9}, {"member": "Sc", "r²SCAN": 35.0, "HSE06": 36.1, "PBEsol": 39.5}, {"member": "V", "r²SCAN": 23.8, "HSE06": 24.5, "PBEsol": 27.5}, {"member": "Fe", "r²SCAN": 21.0, "HSE06": 22.7, "PBEsol": 24.8}, {"member": "Ni", "r²SCAN": 28.4, "PBEsol": 32.8}, {"member": "Ga", "r²SCAN": 16.8, "HSE06": 15.6, "PBEsol": 16.9}, {"member": "Y", "r²SCAN": 41.8, "HSE06": 42.9, "PBEsol": 44.0}, {"member": "La", "r²SCAN": 56.5, "HSE06": 56.3, "PBEsol": 56.7}, {"member": "Gd", "r²SCAN": 46.5, "HSE06": 47.8, "PBEsol": 47.7}, {"member": "Er", "r²SCAN": 41.6, "HSE06": 43.8, "PBEsol": 44.0}, {"member": "Au", "r²SCAN": 59.9, "HSE06": 64.2, "PBEsol": 52.4}], "agreement": {"margin": 1.0, "all methods": {"on_each_member's_sign": {"agree": 12, "disagree": 0}, "on_each_pair's_order": {"agree": 61, "disagree": 2, "too_close_to_tell": 3}}, "PBEsol against r²SCAN": {"on_each_member's_sign": {"agree": 12, "disagree": 0}, "on_each_pair's_order": {"agree": 61, "disagree": 2, "too_close_to_tell": 3}, "mean_difference": 1.06, "mean_absolute_difference_as_percent_of_the_mean_size": 7.5, "mean_absolute_difference_in_changes_between_members_as_percent_of_their_mean_size": 22.3}, "HSE06 against r²SCAN": {"on_each_member's_sign": {"agree": 11, "disagree": 0}, "on_each_pair's_order": {"agree": 51, "disagree": 0, "too_close_to_tell": 4}, "mean_difference": 0.936, "mean_absolute_difference_as_percent_of_the_mean_size": 3.6, "mean_absolute_difference_in_changes_between_members_as_percent_of_their_mean_size": 10.2}}}, {"quantity": "the guest's mean stiffness against being moved alone, as a change in per cent from that of the atom that it replaces", "methods_and_checks": ["Each value is from VASP's force constants in that method, our T-matrix for one defect, and phono3py's Boltzmann equation, with our own sum over the three lowest branches. HSE06 and PBEsol take part of their force constants from r²SCAN, so the three aren't independent. Scattering by free carriers is left out, and for dopants that give them the measured added resistivity is typically four times r²SCAN's. For other impurities r²SCAN's is typically off by a factor of 1.6, either way. Both missed our pass mark of 1.5."], "members": [{"member": "B", "r²SCAN": -3.0, "HSE06": 3.0, "PBEsol": 6.0}, {"member": "Al", "r²SCAN": 4.0, "HSE06": 3.0, "PBEsol": 4.0}, {"member": "Sc", "r²SCAN": 8.0, "HSE06": 6.0, "PBEsol": 7.0}, {"member": "V", "r²SCAN": 24.0, "HSE06": 19.0, "PBEsol": 33.0}, {"member": "Fe", "r²SCAN": -5.0, "HSE06": -9.0, "PBEsol": 3.0}, {"member": "Ni", "r²SCAN": -7.0, "PBEsol": 3.0}, {"member": "Ga", "r²SCAN": -5.0, "HSE06": -5.0, "PBEsol": -4.0}, {"member": "Y", "r²SCAN": 10.0, "HSE06": 8.0, "PBEsol": 9.0}, {"member": "La", "r²SCAN": -2.0, "HSE06": -2.0, "PBEsol": -2.0}, {"member": "Gd", "r²SCAN": 13.0, "HSE06": 10.0, "PBEsol": 12.0}, {"member": "Er", "r²SCAN": 16.0, "HSE06": 13.0, "PBEsol": 15.0}, {"member": "Au", "r²SCAN": -40.0, "HSE06": -42.0, "PBEsol": -27.0}], "agreement": {"margin": 2.0, "all methods": {"on_each_member's_sign": {"agree": 8, "disagree": 3, "too_close_to_tell": 1}, "on_each_pair's_order": {"agree": 51, "disagree": 3, "too_close_to_tell": 12}}, "PBEsol against r²SCAN": {"on_each_member's_sign": {"agree": 8, "disagree": 3, "too_close_to_tell": 1}, "on_each_pair's_order": {"agree": 52, "disagree": 2, "too_close_to_tell": 12}, "mean_difference": 3.83, "mean_absolute_difference_as_percent_of_the_mean_size": 39.4, "mean_absolute_difference_in_changes_between_members_as_percent_of_their_mean_size": 34.6}, "HSE06 against r²SCAN": {"on_each_member's_sign": {"agree": 9, "disagree": 1, "too_close_to_tell": 1}, "on_each_pair's_order": {"agree": 48, "disagree": 0, "too_close_to_tell": 7}, "mean_difference": -1.45, "mean_absolute_difference_as_percent_of_the_mean_size": 21.5, "mean_absolute_difference_in_changes_between_members_as_percent_of_their_mean_size": 17.0}}}]}